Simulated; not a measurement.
{"formula": "Tl3In3CrCl8", "space_group": "C2/m", "property": "magnetic ground state among collinear orders", "method": {"name": "r²SCAN+U+rVV10 (U = 1 eV on Cr)", "program": "dft", "known_error": "On oxides and halides with a U in our tests, it told rightly whether a magnet has a net moment or is an antiferromagnet in 158 of 184, missed measured ordered moments by 0.3 μB on average, and gave an order to 10 of 11 that really have none. Its competing phases and elements may have used any of our builds. Put on one zero, their energies agreed within 0.13 meV per atom in nine of ten, but about one magnetic run in fifty ended in another state."}, "notes": ["The moments are spins alone, and a site's is that within a sphere whose radius is about 0.4 of its atom's shortest bond.", "The values with spin–orbit coupling rest on a further run, with no atom moved and the spins started along c. All the others leave it out.", "In our tests on five chlorides and bromides, the gap in r²SCAN with a U was up to 1.5 eV too narrow.", "With a U, an order of the d orbitals can distort a crystal far more than it really does."], "caution": "Some of these results are doubtful; see the notes after them.", "structure": {"cell": {"a": 15.334, "b": 8.822, "c": 8.841, "beta": 125.1}, "sites": [["Tl", "2a", 0, 0, 0], ["Tl", "4f", 0.25, 0.25, 0.5], ["In", "2d", 0, 0.5, 0.5], ["In", "4e", 0.25, 0.25, 0], ["Cr", "2c", 0, 0, 0.5], ["Cl", "4i", 0.2282, 0, 0.7311], ["Cl", "4i", 0.2511, 0, 0.2494], ["Cl", "8j", 0.0001, 0.1957, 0.6947]], "relaxed_in": "r²SCAN+U+rVV10 (U = 1 eV on Cr)", "starting_structure": "a calculated one from the Alexandria database"}, "values": {"magnetic_order": "antiferromagnetic", "kind_of_order_is_decided_in_this_method": false, "net_moment_μB_per_formula_unit": 0.0, "site_moments_μB": {"Cr": [3.48, -3.48]}, "with_spin_orbit": {"sizes_of_spin_moments_μB": {"Cr": 3.48}}, "without_it_on_the_same_k_points": {"sizes_of_spin_moments_μB": {"Cr": 3.48}}, "list_of_orders": [{"order": "the ground state's order (spins opposed in all of the Cr–Cr pairs at 8.82 Å and 2/3 at 8.84 Å)", "energy_meV_per_magnetic_atom": -0.3}, {"order": "spins opposed in all of the Cr–Cr pairs at 8.82 Å and 1/3 at 8.84 Å", "energy_meV_per_magnetic_atom": -0.2}, {"order": "spins opposed in none of the Cr–Cr pairs at 8.82 Å and 1/3 at 8.84 Å", "energy_meV_per_magnetic_atom": -0.1}, {"order": "spins opposed in none of the Cr–Cr pairs at 8.82 Å and all at 8.84 Å", "energy_meV_per_magnetic_atom": -0.1}, {"order": "parallel spins", "energy_meV_per_magnetic_atom": 0}]}, "ground_state": {"method": "r²SCAN+U+rVV10", "program": "dft", "energy_above_hull_meV_per_atom": 93}, "notes_on_the_results": {"notes": ["By their coarse meshes of k-points, the list's energies can be several meV off.", "The crystal's relaxation began in space group R-3m with 15 atoms in the primitive cell, and didn't keep that symmetry.", "The magnetic order is undecided, since the lowest states are too close to rank with confidence. One of them has a net moment of 4.0 μB per formula unit, and the values are for another. Spins are opposed in all of the Cr–Cr pairs at 8.82 Å and in 3/5 at 8.85 Å. The spins form alternating (−1 1 1) layers, 6.2 Å apart. With its spins parallel, the net moment is 4.00 μB per formula unit, which counts the spin outside the spheres too. The spins lie 8.8 Å or more apart and hardly couple, so they would be paramagnetic at all but the lowest temperatures.", "This is the lowest state found from six collinear starts. The list's distances and energies, per Cr, are from rougher runs with fewer k-points, on the structure relaxed from parallel spins. With the full k-points, and relaxed only where that promised a gain, this state lies 0.3 meV per Cr below parallel spins. Relaxing this order promised next to no gain, so its structure is the one to which the parallel start relaxed. The gap depends on the order: in r²SCAN+U+rVV10 and on the same k-points, another state, with a net moment of 4.0 μB per formula unit, has a gap that is 0.16 eV narrower. The list leaves out further states, from +0.1 up.", "The electrons with a U may settle in several states, and this is the lowest that a search found in this cell. The orbitals with a U have less symmetry than the starting structure, and the atoms were free to follow. A run that starts from free atoms' orbitals, with high parallel spins, ends instead in a metal. That lies 12 meV per atom above the lowest state that a search of the orbitals finds, with both on a starting guess that a learned potential had relaxed and DFT hadn't."]}}